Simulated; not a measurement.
{"series": "dissociative adsorption, as the face changes (reaction: GaCl₃(g) → GaCl₂* + Cl*; crystal: InP; cover of the other sites: none)", "what_changes": "the face", "about": "These values are gathered from the members' own records, and the series may have further members that aren't given here. A pair of members is compared in the methods that have both. The methods disagree on it if two put it in opposite orders, each by more than any stated margin, and it's otherwise too close to tell if one is within that margin. Signs are counted likewise. A percentage is null where the mean size is within the margin. Agreement between methods doesn't show that they're right.", "quantities": [{"quantity": "the barrier from the lowest earlier minimum on the surface to the saddle, in eV", "methods_and_checks": ["Plane-wave PAW DFT on slabs in the DFT code, with no zero-point terms. A learned potential proposed the structures, r²SCAN+rVV10 converged them, and any other method is a single point on those. This sort of step missed our check against measurements. Against 3 measured activation energies of hydrides' and HCl's sticking on Si(001) and Ge(001), with zero-point terms added and the lowest of our mechanisms for each, r²SCAN+rVV10 was off by 0.33 eV on average (98% of their mean size), and too low in each. On the same structures the error was 0.26 eV (77%) in HSE06-D3(BJ), 0.21 eV (62%) in rev-vdW-DF2, 0.19 eV (57%) in RPBE. An apparent activation energy of sticking is only a rough measure of the saddle's energy from the gas. RPBE has no dispersion term, so can put a state that dispersion binds, as it does a large adsorbed molecule, far too high. The methods' agreement is therefore also counted without it."], "members": [{"member": "(001)-2×4 with mixed dimers, at the two atoms of one dimer (bare In and bare P)", "note": "Its own record lists a doubt. Its saddle is very loose, or another motion's.", "r²SCAN+rVV10": 0.44, "HSE06-D3(BJ)": 0.38, "rev-vdW-DF2": 0.34, "RPBE": 0.32, "ωB97M-V": 0.4}, {"member": "(110), at two bonded surface atoms (bare In and bare P)", "r²SCAN+rVV10": 0.89, "HSE06-D3(BJ)": 0.84, "rev-vdW-DF2": 0.78, "RPBE": 0.65, "ωB97M-V": 0.83}, {"member": "(111)A-2×2, at two bonded surface atoms (bare In and bare P)", "note": "Its own record lists a doubt. Its reaction energy is for the product in which GaCl₂ goes to the In atom and Cl to the P atom, and its other values are for a path on which GaCl₂ goes to the P atom and Cl to the In atom.", "r²SCAN+rVV10": 0.13, "HSE06-D3(BJ)": 0.11, "rev-vdW-DF2": 0.11, "RPBE": 0.2, "ωB97M-V": 0.2}], "agreement": {"margin": 0.03, "all methods but RPBE": {"on_each_member's_sign": {"agree": 3, "disagree": 0}, "on_each_pair's_order": {"agree": 3, "disagree": 0}}, "all methods": {"on_each_member's_sign": {"agree": 3, "disagree": 0}, "on_each_pair's_order": {"agree": 3, "disagree": 0}}, "HSE06-D3(BJ) against r²SCAN+rVV10": {"on_each_member's_sign": {"agree": 3, "disagree": 0}, "on_each_pair's_order": {"agree": 3, "disagree": 0}, "mean_difference": -0.0433, "mean_absolute_difference_as_percent_of_the_mean_size": 8.9, "mean_absolute_difference_in_changes_between_members_as_percent_of_their_mean_size": 5.3}, "rev-vdW-DF2 against r²SCAN+rVV10": {"on_each_member's_sign": {"agree": 3, "disagree": 0}, "on_each_pair's_order": {"agree": 3, "disagree": 0}, "mean_difference": -0.0767, "mean_absolute_difference_as_percent_of_the_mean_size": 15.8, "mean_absolute_difference_in_changes_between_members_as_percent_of_their_mean_size": 11.8}, "ωB97M-V against r²SCAN+rVV10": {"on_each_member's_sign": {"agree": 3, "disagree": 0}, "on_each_pair's_order": {"agree": 3, "disagree": 0}, "mean_difference": -0.01, "mean_absolute_difference_as_percent_of_the_mean_size": 11.6, "mean_absolute_difference_in_changes_between_members_as_percent_of_their_mean_size": 17.1}, "RPBE against r²SCAN+rVV10": {"on_each_member's_sign": {"agree": 3, "disagree": 0}, "on_each_pair's_order": {"agree": 3, "disagree": 0}, "mean_difference": -0.0967, "mean_absolute_difference_as_percent_of_the_mean_size": 29.5, "mean_absolute_difference_in_changes_between_members_as_percent_of_their_mean_size": 40.8}}}, {"quantity": "the largest rise on the whole way from the reactants to the products, any desorption included, in eV", "methods_and_checks": ["Plane-wave PAW DFT on slabs in the DFT code, with no zero-point terms. A learned potential proposed the structures, r²SCAN+rVV10 converged them, and any other method is a single point on those. This sort of step missed our check against measurements. Against 3 measured activation energies of hydrides' and HCl's sticking on Si(001) and Ge(001), with zero-point terms added and the lowest of our mechanisms for each, r²SCAN+rVV10 was off by 0.33 eV on average (98% of their mean size), and too low in each. On the same structures the error was 0.26 eV (77%) in HSE06-D3(BJ), 0.21 eV (62%) in rev-vdW-DF2, 0.19 eV (57%) in RPBE. An apparent activation energy of sticking is only a rough measure of the saddle's energy from the gas. RPBE has no dispersion term, so can put a state that dispersion binds, as it does a large adsorbed molecule, far too high. The methods' agreement is therefore also counted without it."], "members": [{"member": "(001)-2×4 with mixed dimers, at the two atoms of one dimer (bare In and bare P)", "note": "Its own record lists a doubt. Its saddle is very loose, or another motion's.", "r²SCAN+rVV10": 0.44, "HSE06-D3(BJ)": 0.38, "rev-vdW-DF2": 0.34, "RPBE": 0.35, "ωB97M-V": 0.4}, {"member": "(110), at two bonded surface atoms (bare In and bare P)", "r²SCAN+rVV10": 0.89, "HSE06-D3(BJ)": 0.84, "rev-vdW-DF2": 0.78, "RPBE": 0.65, "ωB97M-V": 0.83}, {"member": "(111)A-2×2, at two bonded surface atoms (bare In and bare P)", "note": "Its own record lists a doubt. Its reaction energy is for the product in which GaCl₂ goes to the In atom and Cl to the P atom, and its other values are for a path on which GaCl₂ goes to the P atom and Cl to the In atom.", "r²SCAN+rVV10": 0.13, "HSE06-D3(BJ)": 0.11, "rev-vdW-DF2": 0.11, "RPBE": 0.2, "ωB97M-V": 0.2}], "agreement": {"margin": 0.03, "all methods but RPBE": {"on_each_member's_sign": {"agree": 3, "disagree": 0}, "on_each_pair's_order": {"agree": 3, "disagree": 0}}, "all methods": {"on_each_member's_sign": {"agree": 3, "disagree": 0}, "on_each_pair's_order": {"agree": 3, "disagree": 0}}, "HSE06-D3(BJ) against r²SCAN+rVV10": {"on_each_member's_sign": {"agree": 3, "disagree": 0}, "on_each_pair's_order": {"agree": 3, "disagree": 0}, "mean_difference": -0.0433, "mean_absolute_difference_as_percent_of_the_mean_size": 8.9, "mean_absolute_difference_in_changes_between_members_as_percent_of_their_mean_size": 5.3}, "rev-vdW-DF2 against r²SCAN+rVV10": {"on_each_member's_sign": {"agree": 3, "disagree": 0}, "on_each_pair's_order": {"agree": 3, "disagree": 0}, "mean_difference": -0.0767, "mean_absolute_difference_as_percent_of_the_mean_size": 15.8, "mean_absolute_difference_in_changes_between_members_as_percent_of_their_mean_size": 11.8}, "ωB97M-V against r²SCAN+rVV10": {"on_each_member's_sign": {"agree": 3, "disagree": 0}, "on_each_pair's_order": {"agree": 3, "disagree": 0}, "mean_difference": -0.01, "mean_absolute_difference_as_percent_of_the_mean_size": 11.6, "mean_absolute_difference_in_changes_between_members_as_percent_of_their_mean_size": 17.1}, "RPBE against r²SCAN+rVV10": {"on_each_member's_sign": {"agree": 3, "disagree": 0}, "on_each_pair's_order": {"agree": 3, "disagree": 0}, "mean_difference": -0.0867, "mean_absolute_difference_as_percent_of_the_mean_size": 27.4, "mean_absolute_difference_in_changes_between_members_as_percent_of_their_mean_size": 40.8}}}, {"quantity": "the saddle's energy from the gas, in eV", "methods_and_checks": ["Plane-wave PAW DFT on slabs in the DFT code, with no zero-point terms. A learned potential proposed the structures, r²SCAN+rVV10 converged them, and any other method is a single point on those. This sort of step missed our check against measurements. Against 3 measured activation energies of hydrides' and HCl's sticking on Si(001) and Ge(001), with zero-point terms added and the lowest of our mechanisms for each, r²SCAN+rVV10 was off by 0.33 eV on average (98% of their mean size), and too low in each. On the same structures the error was 0.26 eV (77%) in HSE06-D3(BJ), 0.21 eV (62%) in rev-vdW-DF2, 0.19 eV (57%) in RPBE. An apparent activation energy of sticking is only a rough measure of the saddle's energy from the gas. RPBE has no dispersion term, so can put a state that dispersion binds, as it does a large adsorbed molecule, far too high. The methods' agreement is therefore also counted without it."], "members": [{"member": "(001)-2×4 with mixed dimers, at the two atoms of one dimer (bare In and bare P)", "note": "Its own record lists a doubt. Its saddle is very loose, or another motion's.", "r²SCAN+rVV10": -1.67, "HSE06-D3(BJ)": -1.89, "rev-vdW-DF2": -1.49, "RPBE": -0.99, "ωB97M-V": -1.72}, {"member": "(110), at two bonded surface atoms (bare In and bare P)", "r²SCAN+rVV10": -1.65, "HSE06-D3(BJ)": -1.87, "rev-vdW-DF2": -1.47, "RPBE": -0.63, "ωB97M-V": -1.7}, {"member": "(111)A-2×2, at two bonded surface atoms (bare In and bare P)", "note": "Its own record lists a doubt. Its reaction energy is for the product in which GaCl₂ goes to the In atom and Cl to the P atom, and its other values are for a path on which GaCl₂ goes to the P atom and Cl to the In atom.", "r²SCAN+rVV10": -2.06, "HSE06-D3(BJ)": -2.25, "rev-vdW-DF2": -1.76, "RPBE": -0.8, "ωB97M-V": -2.0}], "agreement": {"margin": 0.03, "all methods but RPBE": {"on_each_member's_sign": {"agree": 3, "disagree": 0}, "on_each_pair's_order": {"agree": 2, "disagree": 0, "too_close_to_tell": 1}}, "all methods": {"on_each_member's_sign": {"agree": 3, "disagree": 0}, "on_each_pair's_order": {"agree": 1, "disagree": 1, "too_close_to_tell": 1}}, "HSE06-D3(BJ) against r²SCAN+rVV10": {"on_each_member's_sign": {"agree": 3, "disagree": 0}, "on_each_pair's_order": {"agree": 2, "disagree": 0, "too_close_to_tell": 1}, "mean_difference": -0.21, "mean_absolute_difference_as_percent_of_the_mean_size": 11.7, "mean_absolute_difference_in_changes_between_members_as_percent_of_their_mean_size": 7.3}, "rev-vdW-DF2 against r²SCAN+rVV10": {"on_each_member's_sign": {"agree": 3, "disagree": 0}, "on_each_pair's_order": {"agree": 2, "disagree": 0, "too_close_to_tell": 1}, "mean_difference": 0.22, "mean_absolute_difference_as_percent_of_the_mean_size": 12.3, "mean_absolute_difference_in_changes_between_members_as_percent_of_their_mean_size": 29.3}, "ωB97M-V against r²SCAN+rVV10": {"on_each_member's_sign": {"agree": 3, "disagree": 0}, "on_each_pair's_order": {"agree": 2, "disagree": 0, "too_close_to_tell": 1}, "mean_difference": -0.0133, "mean_absolute_difference_as_percent_of_the_mean_size": 3.0, "mean_absolute_difference_in_changes_between_members_as_percent_of_their_mean_size": 26.8}, "RPBE against r²SCAN+rVV10": {"on_each_member's_sign": {"agree": 3, "disagree": 0}, "on_each_pair's_order": {"agree": 1, "disagree": 1, "too_close_to_tell": 1}, "mean_difference": 0.987, "mean_absolute_difference_as_percent_of_the_mean_size": 55.0, "mean_absolute_difference_in_changes_between_members_as_percent_of_their_mean_size": 141.5}}}, {"quantity": "the adsorption energy, in eV", "methods_and_checks": ["Plane-wave PAW DFT on slabs in the DFT code, with no zero-point terms. A learned potential proposed the structures, r²SCAN+rVV10 converged them, and any other method is a single point on those. This sort of step missed our check against measurements. Against 3 measured activation energies of hydrides' and HCl's sticking on Si(001) and Ge(001), with zero-point terms added and the lowest of our mechanisms for each, r²SCAN+rVV10 was off by 0.33 eV on average (98% of their mean size), and too low in each. On the same structures the error was 0.26 eV (77%) in HSE06-D3(BJ), 0.21 eV (62%) in rev-vdW-DF2, 0.19 eV (57%) in RPBE. An apparent activation energy of sticking is only a rough measure of the saddle's energy from the gas. RPBE has no dispersion term, so can put a state that dispersion binds, as it does a large adsorbed molecule, far too high. The methods' agreement is therefore also counted without it."], "members": [{"member": "(001)-2×4 with mixed dimers, at the two atoms of one dimer (bare In and bare P)", "note": "Its own record lists a doubt.", "r²SCAN+rVV10": -2.11, "HSE06-D3(BJ)": -2.27, "rev-vdW-DF2": -1.83, "RPBE": -1.31, "ωB97M-V": -2.12}, {"member": "(110), at two bonded surface atoms (bare In and bare P)", "r²SCAN+rVV10": -2.54, "HSE06-D3(BJ)": -2.71, "rev-vdW-DF2": -2.25, "RPBE": -1.28, "ωB97M-V": -2.54}, {"member": "(111)A-2×2, at two bonded surface atoms (bare In and bare P)", "note": "Its own record lists a doubt. Its reaction energy is for the product in which GaCl₂ goes to the In atom and Cl to the P atom, and its other values are for a path on which GaCl₂ goes to the P atom and Cl to the In atom.", "r²SCAN+rVV10": -2.19, "HSE06-D3(BJ)": -2.36, "rev-vdW-DF2": -1.87, "RPBE": -1.0, "ωB97M-V": -2.2}], "agreement": {"margin": 0.03, "all methods but RPBE": {"on_each_member's_sign": {"agree": 3, "disagree": 0}, "on_each_pair's_order": {"agree": 3, "disagree": 0}}, "all methods": {"on_each_member's_sign": {"agree": 3, "disagree": 0}, "on_each_pair's_order": {"agree": 1, "disagree": 1, "too_close_to_tell": 1}}, "HSE06-D3(BJ) against r²SCAN+rVV10": {"on_each_member's_sign": {"agree": 3, "disagree": 0}, "on_each_pair's_order": {"agree": 3, "disagree": 0}, "mean_difference": -0.167, "mean_absolute_difference_as_percent_of_the_mean_size": 7.3, "mean_absolute_difference_in_changes_between_members_as_percent_of_their_mean_size": 2.3}, "rev-vdW-DF2 against r²SCAN+rVV10": {"on_each_member's_sign": {"agree": 3, "disagree": 0}, "on_each_pair's_order": {"agree": 3, "disagree": 0}, "mean_difference": 0.297, "mean_absolute_difference_as_percent_of_the_mean_size": 13.0, "mean_absolute_difference_in_changes_between_members_as_percent_of_their_mean_size": 9.3}, "ωB97M-V against r²SCAN+rVV10": {"on_each_member's_sign": {"agree": 3, "disagree": 0}, "on_each_pair's_order": {"agree": 3, "disagree": 0}, "mean_difference": -0.00667, "mean_absolute_difference_as_percent_of_the_mean_size": 0.3, "mean_absolute_difference_in_changes_between_members_as_percent_of_their_mean_size": 2.3}, "RPBE against r²SCAN+rVV10": {"on_each_member's_sign": {"agree": 3, "disagree": 0}, "on_each_pair's_order": {"agree": 1, "disagree": 1, "too_close_to_tell": 1}, "mean_difference": 1.08, "mean_absolute_difference_as_percent_of_the_mean_size": 47.5, "mean_absolute_difference_in_changes_between_members_as_percent_of_their_mean_size": 107.0}}}, {"quantity": "the reaction energy, in eV", "methods_and_checks": ["Plane-wave PAW DFT on slabs in the DFT code, with no zero-point terms. A learned potential proposed the structures, r²SCAN+rVV10 converged them, and any other method is a single point on those. This sort of step missed our check against measurements. Against 3 measured activation energies of hydrides' and HCl's sticking on Si(001) and Ge(001), with zero-point terms added and the lowest of our mechanisms for each, r²SCAN+rVV10 was off by 0.33 eV on average (98% of their mean size), and too low in each. On the same structures the error was 0.26 eV (77%) in HSE06-D3(BJ), 0.21 eV (62%) in rev-vdW-DF2, 0.19 eV (57%) in RPBE. An apparent activation energy of sticking is only a rough measure of the saddle's energy from the gas. RPBE has no dispersion term, so can put a state that dispersion binds, as it does a large adsorbed molecule, far too high. The methods' agreement is therefore also counted without it."], "members": [{"member": "(001)-2×4 with mixed dimers, at the two atoms of one dimer (bare In and bare P)", "note": "Its own record lists a doubt.", "r²SCAN+rVV10": -1.67, "HSE06-D3(BJ)": -1.9, "rev-vdW-DF2": -1.49, "RPBE": -0.96, "ωB97M-V": -1.74}, {"member": "(110), at two bonded surface atoms (bare In and bare P)", "r²SCAN+rVV10": -1.91, "HSE06-D3(BJ)": -2.13, "rev-vdW-DF2": -1.71, "RPBE": -0.64, "ωB97M-V": -1.99}, {"member": "(111)A-2×2, at two bonded surface atoms (bare In and bare P)", "note": "Its own record says why its value may be off, so it's left out here."}], "agreement": {"margin": 0.03, "all methods but RPBE": {"on_each_member's_sign": {"agree": 2, "disagree": 0}, "on_each_pair's_order": {"agree": 1, "disagree": 0}}, "all methods": {"on_each_member's_sign": {"agree": 2, "disagree": 0}, "on_each_pair's_order": {"agree": 0, "disagree": 1}}, "HSE06-D3(BJ) against r²SCAN+rVV10": {"on_each_member's_sign": {"agree": 2, "disagree": 0}, "on_each_pair's_order": {"agree": 1, "disagree": 0}, "mean_difference": -0.225, "mean_absolute_difference_as_percent_of_the_mean_size": 12.6, "mean_absolute_difference_in_changes_between_members_as_percent_of_their_mean_size": 4.2}, "rev-vdW-DF2 against r²SCAN+rVV10": {"on_each_member's_sign": {"agree": 2, "disagree": 0}, "on_each_pair's_order": {"agree": 1, "disagree": 0}, "mean_difference": 0.19, "mean_absolute_difference_as_percent_of_the_mean_size": 10.6, "mean_absolute_difference_in_changes_between_members_as_percent_of_their_mean_size": 8.3}, "ωB97M-V against r²SCAN+rVV10": {"on_each_member's_sign": {"agree": 2, "disagree": 0}, "on_each_pair's_order": {"agree": 1, "disagree": 0}, "mean_difference": -0.075, "mean_absolute_difference_as_percent_of_the_mean_size": 4.2, "mean_absolute_difference_in_changes_between_members_as_percent_of_their_mean_size": 4.2}, "RPBE against r²SCAN+rVV10": {"on_each_member's_sign": {"agree": 2, "disagree": 0}, "on_each_pair's_order": {"agree": 0, "disagree": 1}, "mean_difference": 0.99, "mean_absolute_difference_as_percent_of_the_mean_size": 55.3, "mean_absolute_difference_in_changes_between_members_as_percent_of_their_mean_size": 233.3}}}]}